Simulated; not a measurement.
{"formula": "RuBiAs", "space_group": "P2_1/c", "property": "Bader charges", "method": {"name": "r²SCAN, with Bader's analysis of the density", "program": "our DFT code", "known_error": "In our tests on over 100 crystals, our DFT code's and VASP's mean charges of an element differed by 0.01 e in the median, and by about 0.3 e at most, in perchlorates, where our DFT code's match a calculation with all the electrons."}, "notes": ["A Bader charge is not an oxidation state: in a salt it's usually smaller, and in an alloy it also counts how the atoms share the space.", "Our own script averages the atoms' charges, and gives any maximum of the density on a bond between two like atoms of a non-metal or metalloid to those atoms.", "Electrons between the atoms, as in an electride, count as an atom's unless the density has a maximum there.", "The values leave out spin–orbit coupling."], "values": {"mean_charges_e": {"Ru": -0.22, "Bi": 0.37, "As": -0.15}, "mean_basin_volumes_Å3": {"Ru": 17.9, "Bi": 25.6, "As": 20.2}}, "structure": {"cell": {"a": 6.479, "b": 6.463, "c": 6.546, "beta": 111.65}, "sites": [["Ru", "4e", 0.1991, 0.019, 0.1956], ["Bi", "4e", 0.3558, 0.6277, 0.1335], ["As", "4e", 0.1431, 0.1515, 0.8388]], "relaxed_in": "r²SCAN", "starting_structure": "a calculated one from the Alexandria database"}, "ground_state": {"method": "r²SCAN", "program": "our DFT code", "energy_above_hull_meV_per_atom": 88, "magnetic_order": "none"}, "run_times": {"this_property": ["Our DFT code, r²SCAN single point with Bader charges (12 atoms, 352 k-points): 23 s on 16 vCPUs (AMD EPYC)."]}}